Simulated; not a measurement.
{"formula": "BaTeO3", "space_group": "P2_1/m", "property": "point defect", "of": {"defect": "F on O's site", "site": ["O", "2e", 0.8453, 0.25, 0.8872]}, "method": {"name": "r²SCAN supercell at one k-point, searched from several starting structures in PBEsol, corrected for its size, and set against HSE06's band edges", "program": "VASP 6.6.1, with our DFT code for the band edges and the permittivity, and pydefect 0.10.1 for the correction", "known_error": "Twenty donors' levels were 0.15 eV from measured ones on average, but the seven deeper than 0.1 eV were 0.4 off and the worst 1.4; formation energies were 0.5 eV off for Schottky and Frenkel pairs, nearly all in halides, and a like calculation of neutral oxygen vacancies was 0.8 eV off."}, "notes": ["The remaining notes are on the crystal's structure and ground state.", "The gap in r²SCAN is typically 20 to 30% too narrow, by our tests."], "caution": "Some of these results are doubtful; see the notes after them.", "structure": {"cell": {"a": 4.638, "b": 5.937, "c": 7.102, "beta": 106.33}, "sites": [["Ba", "2e", 0.1608, 0.25, 0.3107], ["Te", "2e", 0.4292, 0.25, 0.8505], ["O", "2e", 0.8453, 0.25, 0.8872], ["O", "4f", 0.3223, 0.0123, 0.672]], "relaxed_in": "r²SCAN", "starting_structure": "a measured one from the Crystallography Open Database"}, "values": {"host_band_gap_eV": 3.9, "stable_charges": [1, -1], "transition_levels": [{"charges": "+1/-1", "above_valence_band_eV": 2.89, "below_conduction_band_eV": 1.0}], "formation_energy_with_fermi_level_at_valence_band_top_eV": {"+1": -1.42, "-1": 4.36}, "formation_energy_with_fermi_level_in_mid_gap_eV": 0.53, "growth_for_these_energies": {"favours_the_defect": "most", "chemical_potentials_from_elements_at_0_K_eV": {"F": -3.76, "O": -1.82}, "in_equilibrium_with": ["elemental Te", "solid Ba₃Te₄O₁₁ from the Materials Project", "solid BaF₂ from the Materials Project"]}}, "ground_state": {"method": "r²SCAN", "program": "our DFT code", "energy_above_hull_meV_per_atom": 0, "magnetic_order": "none"}, "repeats": [{"of": "the study of a defect", "report": ["With r²SCAN, our DFT code recomputed the charge states that are stable or nearly so, on VASP's structures, with its own PAW files and elemental energies. The conditions of growth, the permittivity and HSE06's shift of the band edges weren't recomputed. Our DFT code's orbitals weren't examined, so VASP's runs decide which states count, and which of them move with a band edge. VASP's values are in brackets. Counting from the valence-band top, it has (+1/−1) at 2.85 eV (2.89 eV). The defect's formation energy in mid-gap is 0.54 eV (0.53 eV), and its emission peaks at 2.09 eV (2.09 eV). The band is 0.63 eV wide (0.63 eV) at 300 K, but that keeps the phonons' energy from VASP's forces. The light is that of the transition that was picked from VASP's levels, and its relaxation is 0.98 eV (0.98 eV).", "The light's figures are only for information in both codes.", "The repeat doesn't remove any doubt that the notes give."], "run_times": {"this_calculation": ["Our DFT code, r²SCAN single point, 5 runs (60 atoms, 1 k-point): from 15 s to 35 s (spin-polarised) on 4 vCPUs (AMD EPYC), summing to 1.8 min.", "pydefect, finite-size charge corrections, 3 runs: 3 s each on 4 vCPUs (AMD EPYC), summing to 9 s.", "Our DFT code, r²SCAN single point with band energies, 2 runs (10 atoms, 108 k-points): 10 s (bands at 16 k-points) and 16 s (bands at 26 k-points) on 4 vCPUs (AMD EPYC).", "Together these used 9.7 vCPU-minutes."]}}], "notes_on_the_results": {"notes": ["Charges from +1 to −1 were calculated, in a supercell of 60 atoms whose images lie 11.2 Å apart. There, at one mean-value k-point, away from Γ, VASP relaxed ten defect structures with PBEsol, and then, with r²SCAN, the best at each charge that the defect held. A relaxation stops, often at its first step in the second functional, once it is predicted to gain under 4 meV more in the first or 8 meV in the second, and that gain is counted. One that runs out of steps may have up to 50 meV left. The size correction (after Kumagai and Oba) uses a static permittivity of 8.9 to 19.6 by axis. Of two sites it is on the one that is lowest at a charge of +1, by 0.58 eV in PBEsol. Its other charges were started only there, and on another site its levels may differ.", "Aligned by the mean electrostatic potential, HSE06's valence-band top lies 0.53 eV below r²SCAN's, and its conduction-band bottom 0.23 eV above r²SCAN's, whose gap is 3.13 eV with the supercell's settings. These values leave out spin–orbit coupling, which hardly changes the ground state's gap. Unless it is said below, a deep level stays put while those edges move, so its depth changes by that edge's shift.", "The level (+1/−1) takes more than one electron at once (negative U), and there the charge 0 lies 0.18 eV higher with its electron self-trapped (and its self-interaction taken out).", "At a charge of +1, it has 1 Te at 2.13 Å and 1 Ba at 2.99 Å, where O had 1 Te at 1.87 Å and 1 Ba at 2.95 Å. At a charge of −1, it has 3 Te at 2.43 to 2.88 Å, 1 O at 2.65 Å and 2 Ba at 2.69 to 2.74 Å, where O had 2 Te at 1.87 to 2.79 Å, and lies 1.5 Å off the site, and one Te atom has moved 0.7 Å towards the defect's site.", "The following capture's numbers are only for information, and aren't settled, since one of its two states is never stable. At a charge of 0 the defect can capture a hole from the valence-band top, which frees 3.07 eV. The atoms then move, by 3.3 amu^½ Å in mass-weighted distance, and give 0.98 eV to phonons, so the emission peaks at 2.09 eV. Of that relaxation, 0.35 eV is the correction for the cell's size, mostly for the ions' polarisation beyond it. The motion and its forces are only those within the cell. By the forces that set off that motion, the phonons' mean energy is 58 meV, and so the Huang–Rhys factor is 17. That makes the band 0.56 eV wide at half its height in the cold, and 0.63 eV at 300 K. The two states' parabolas cross 1.1 eV up, which is the classical barrier to capture without light. Any error in HSE06's gap passes into these energies. This capture is at the level (+1/0), 3.07 eV above the valence-band top and 0.82 eV below the conduction-band bottom. That isn't among the levels above, since the state at a charge of 0 misses being stable by 0.18 eV where it comes nearest. In that state the electron traps itself. 30% of its orbital is on one Te, with 24% in all on two O and 8% on another Te nearby. The first Te's 3 bonds to O, of 1.84 to 2.18 Å, lengthen by between 0.06 and 0.12 Å, and its bond to F, of 2.13 Å, lengthens by 0.01 Å.", "With the Fermi level at the valence-band top, the formation energy is 1.65 eV at a charge of 0. By these runs that charge is never stable.", "F₂ and O₂ are taken as no richer than at 1000 K and 1 bar, and all else is at 0 K. With the Fermi level less than 1.42 eV above the valence-band top its energy is below zero, so it would form until it had pushed the Fermi level back.", "Only the nearest neighbours are listed, so longer bonds may be left out. HSE06 often makes so wide a gap too narrow, by a few tenths of an eV or, in the widest, by over 2 eV, so levels may lie further from one edge or both than is given, and one just inside the true gap may be missed. The edges' error also passes into the formation energies of charged states, and of those with a shallow or localised carrier."]}, "run_times": {"this_property": ["Our DFT code, r²SCAN single point (10 atoms, 48 k-points): 10 s on 4 vCPUs (Intel Xeon 6975P-C).", "Our DFT code, HSE06 single point with band energies (10 atoms, 36 k-points, bands at 4 k-points): 57 s on 16 vCPUs (AMD EPYC).", "Our DFT code, r²SCAN single point with band energies (10 atoms, 108 k-points, bands at 4 k-points): 12 s on 4 vCPUs (AMD EPYC).", "Our DFT code, r²SCAN DFPT Γ-point phonons, permittivity and Born charges with their ground state (10 atoms, 48 k-points, further k-points of its own for the field's response): 4.5 min on 4 vCPUs (AMD EPYC 7R43).", "Our DFT code, r²SCAN DFPT Γ-point phonons with their ground state (10 atoms, 200 k-points): 18 s on 16 vCPUs (AMD EPYC 9R45).", "pydefect, finite-size charge corrections, 12 runs: 2 to 3 s each on 4 vCPUs, summing to 29 s.", "Its runs, timed or not, include those on the perfect crystal, and any on an element, but not those behind its hull of competing phases."]}}